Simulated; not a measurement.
{"formula": "Na2InCl5", "space_group": "Cmcm", "property": "electric field gradients and quadrupole couplings", "method": {"name": "r²SCAN+rVV10", "program": "dft", "known_error": "In our tests on 74 crystals, 83 quadrupole couplings of various elements lay typically 10% from the measured ones, and within 25% four times in five, though small ones can be far off."}, "notes": ["The gradients are for atoms at rest. Vzz is the tensor's principal value of largest size. A coupling is the size of eQVzz/h, for the isotope's tabulated quadrupole moment Q (Stone, IAEA, INDC(NDS)-0833, 2021). A site's number counts its element's sites in the structure's order.", "Spin–orbit coupling is left out, which can move the gradients at and beside In. In our tests it moved some heavy elements' by next to nothing, and Bi's in Bi₂Se₃ by over half.", "The remaining notes are on the crystal's structure and ground state.", "The gap of a halide in r²SCAN+rVV10 is typically 25 to 35% too narrow, by our tests."], "values": {"sites": {"Na": {"Vzz_1e21_V_per_m2": 0.64, "asymmetry": 0.11, "isotope": "23Na", "quadrupole_coupling_size_MHz": 1.61, "highest_NQR_line_MHz": 0.804}, "In": {"Vzz_1e21_V_per_m2": 15.2, "asymmetry": 0.09, "isotope": "115In", "quadrupole_coupling_size_MHz": 283, "highest_NQR_line_MHz": 47.2}, "Cl1": {"Vzz_1e21_V_per_m2": 13.0, "asymmetry": 0.01, "Vzz_axis": "along a (towards a neighbouring In)", "isotope": "35Cl", "quadrupole_coupling_size_MHz": 25.7, "highest_NQR_line_MHz": 12.8}, "Cl2": {"Vzz_1e21_V_per_m2": 13.7, "asymmetry": 0.13, "Vzz_axis": "towards a neighbouring In", "isotope": "35Cl", "quadrupole_coupling_size_MHz": 27.1, "highest_NQR_line_MHz": 13.6}, "Cl3": {"Vzz_1e21_V_per_m2": 11.4, "asymmetry": 0.27, "Vzz_axis": "towards a neighbouring In", "isotope": "35Cl", "quadrupole_coupling_size_MHz": 22.5, "highest_NQR_line_MHz": 11.4}}}, "structure": {"cell": {"a": 5.311, "b": 13.129, "c": 12.726}, "sites": [["Na", "8f", 0, 0.1533, 0.0711], ["In", "4c", 0, 0.8142, 0.25], ["Cl", "4c", 0, 0.2867, 0.25], ["Cl", "8f", 0, 0.0535, 0.6155], ["Cl", "8f", 0, 0.3149, 0.6037]], "relaxed_in": "r²SCAN+rVV10", "starting_structure": "a calculated one from the Alexandria database"}, "ground_state": {"method": "r²SCAN+rVV10", "program": "dft", "energy_above_hull_meV_per_atom": 55, "magnetic_order": "none"}, "notes_on_the_results": {"notes": ["By Löwdin's projections, Cl1's p orbital along the axis of Vzz holds 1.68 electrons, and the two across it 1.93 each on average; Cl2's p orbital along the axis of Vzz holds 1.68 electrons, and the two across it 1.94 each on average; Cl3's p orbital along the axis of Vzz holds 1.71 electrons, and the two across it 1.93 each on average. These counts move charge from anions to cations, so they compare only between sites with like neighbours, and to about 0.03 electron. In our tests such counts followed large changes of a gradient, but not always those of about 10%."]}, "run_times": {"this_property": ["r²SCAN+rVV10 single point with electric field gradients (16 atoms, 80 k-points): 17 s on 4 vCPUs (AMD EPYC).", "r²SCAN+rVV10 single point (16 atoms, 80 k-points): 26 s on 4 vCPUs (AMD EPYC).", "Together these used 2.9 vCPU-minutes."]}}